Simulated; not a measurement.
{"material": "amorphous In₆₀Mg₂₉Ga₁₁ oxide", "family": "amorphous oxide semiconductors", "design": {"base": "In", "second": "Mg", "second_percent": 29, "third": "Ga", "third_percent": 11, "fourth": null, "fourth_percent": 0}, "nominal_atomic_percent": {"Ga": 4.67, "In": 25.48, "Mg": 12.31, "O": 57.54}, "method": "One cell of this glass, which learned potentials quenched from the melt and DFT then relaxed. One cell's values scatter about the glass's. Springs kept the hot anions from pairing. So fast a quench leaves more disorder than a real glass has, and the composition may really crystallise or unmix. VASP then calculated the cells in r²SCAN+rVV10 at one k-point, without spin. A cell counts as relaxed if no force is over 0.15 eV/Å. A learned potential proposes how the ions follow a strain or a field, and directions in which it slides are pinned. That can leave one cell's modulus a fifth too high. The moduli are Voigt's averages, an upper bound. Neighbours are counted within 1.32 times the cation's usual distance to its three nearest anions, and their means are over the cations. The mean bond length averages each kind of bond's median. The formation energy is from the elements' crystals and molecules, whose runs had their own cutoff and k-meshes, with no correction. The electrons' responses are plain r²SCAN's. ε∞ is from our DFT code, by perturbation theory on a 3×3×3 mesh, with the cells as VASP had relaxed them. The ions' part of κ is VASP's, with Born charges from a finite field at one k-point. The spectrum is VASP's, of independent electrons on a 3×3×3 mesh, with the empty bands raised by HSE06's shift. Tauc's line is fitted where α is 30,000 to 200,000 per cm, and no gap is given where it ends well below the cells' lowest transitions. The index is at 633 nm, from our DFT code's ε∞, with that spectrum's dispersion.", "check_against_measurements": {"summary": "Against measurements on dense films and bulk glasses of oxides and oxynitrides, this method's mean error, and its root-mean-square error in a change, were: density 1% low and 5% (45 cases); Young's modulus 18% low and 21% (29 cases); index 1% high and 3% (34 cases); dielectric constant κ 3% low and 37% (76 cases); Tauc gap 13% low and 23% (31 cases, and 1 with no value). Over amorphous materials of all sorts, they were 1% high and 2% for 50 bond lengths, and 1% high and 13% for 53 coordination numbers. No formation energy or thermal conductivity was compared. Those cases had ε∞ from VASP's finite field at one k-point, so the index and κ with our DFT code's ε∞ haven't been compared with measurements.", "properties": {"density": {"bar": "met", "least_change_taken_as_resolved": "12%"}, "Young's modulus": {"bar": "missed, with an error in a change of 21% (23% among films), against a bar of 11% and 64% for predicting no change", "least_change_taken_as_resolved": "26%"}, "refractive index": {"bar": "missed, with an error in a change of 4.1% among films, against a bar of 3.5% and 19% for predicting no change", "least_change_taken_as_resolved": "7%"}, "dielectric constant κ": {"bar": "missed, with an error in a change of 37% (45% among films), against a bar of 15% and 90% for predicting no change", "least_change_taken_as_resolved": "57%"}, "mean bond length": {"bar": "missed, with an error in a change of 2.7% among films, against a bar of 2% and 22% for predicting no change", "least_change_taken_as_resolved": "4%"}, "mean coordination number": {"bar": "missed, with an error in a change of 13% (15% among films), against a bar of 10% and 69% for predicting no change", "least_change_taken_as_resolved": "17%"}}}, "atoms_in_the_cell": {"Ga": 5, "In": 25, "Mg": 12, "O": 57}, "density_g_per_cm3": 5.98, "youngs_modulus_gpa": 99.946, "mean_coordination": 5.333, "mean_bond_length_angstrom": 2.105, "formation_energy_ev_per_atom": -2.071, "static_dielectric_constant": 17.504, "refractive_index": 2.091, "bulk_modulus_gpa": 97.305, "shear_modulus_gpa": 37.607, "electronic_dielectric_constant": 4.143, "hse06_gap_between_levels_at_gamma_ev": 2.362, "failures": [], "structure_from_the_learned_potential": {"cubic_cell_side_angstrom": 10.747, "positions_angstrom": {"Ga": [[6.763, 10.423, 4.385], [7.969, 6.585, 2.894], [0.488, 6.183, 6.969], [10.186, 3.255, 1.88], [4.274, 9.399, 10.005]], "In": [[7.85, 4.801, 0.123], [2.033, 9.071, 7.213], [4.93, 7.618, 1.813], [2.047, 0.37, 4.956], [9.266, 10.031, 6.712], [4.141, 2.758, 4.622], [5.644, 1.885, 10.101], [7.558, 9.543, 1.159], [5.299, 0.172, 6.939], [2.023, 9.222, 2.03], [9.235, 7.195, 9.093], [2.095, 2.39, 2.076], [7.085, 2.771, 2.518], [0.15, 1.813, 7.727], [10.459, 10.165, 0.015], [3.705, 6.081, 7.262], [6.036, 7.579, 8.806], [4.695, 0.412, 2.072], [2.534, 5.834, 4.205], [7.696, 7.464, 5.985], [9.71, 4.314, 4.658], [9.87, 0.576, 3.43], [3.238, 3.154, 7.614], [0.74, 4.36, 9.673], [0.249, 6.49, 1.429]], "Mg": [[4.329, 8.368, 4.795], [8.811, 4.043, 7.602], [6.225, 4.536, 8.24], [7.546, 10.111, 8.974], [10.734, 7.878, 4.116], [6.137, 4.956, 5.385], [3.681, 5.685, 10.248], [2.441, 0.781, 9.952], [1.959, 7.811, 9.903], [7.74, 2.041, 5.835], [4.883, 4.766, 2.484], [8.625, 1.93, 9.95]], "O": [[3.036, 4.041, 3.106], [3.328, 8.398, 0.569], [9.858, 3.227, 9.014], [9.479, 5.86, 7.434], [5.9, 6.433, 6.896], [7.908, 5.851, 4.658], [4.212, 0.397, 0.046], [2.765, 7.397, 5.921], [0.804, 9.921, 3.756], [6.88, 8.066, 2.575], [7.27, 5.078, 2.054], [4.014, 4.493, 5.915], [10.254, 4.862, 2.702], [9.53, 7.473, 2.618], [7.286, 6.013, 9.269], [7.961, 8.452, 7.835], [9.628, 8.287, 5.662], [7.23, 0.568, 10.449], [8.648, 2.873, 0.994], [2.594, 2.114, 5.9], [3.511, 9.98, 5.98], [0.706, 7.678, 8.152], [5.897, 8.616, 0.051], [3.866, 7.294, 8.971], [4.646, 1.691, 8.248], [1.7, 4.986, 7.772], [2.519, 9.75, 9.113], [8.757, 8.889, 10.252], [1.557, 0.405, 0.955], [4.332, 4.561, 8.762], [7.098, 3.314, 9.549], [1.575, 7.275, 2.97], [5.486, 9.614, 8.515], [5.305, 2.498, 1.404], [6.2, 8.985, 5.356], [4.03, 9.336, 2.992], [0.66, 8.424, 0.514], [0.866, 3.254, 0.704], [1.804, 2.325, 8.909], [4.885, 5.77, 0.893], [5.828, 1.168, 5.177], [5.781, 3.73, 3.89], [4.515, 6.536, 3.747], [9.782, 5.712, 10.55], [7.633, 0.542, 7.335], [9.781, 2.886, 6.279], [9.278, 10.687, 1.619], [3.262, 1.233, 3.347], [0.595, 10.707, 6.616], [8.514, 0.091, 4.872], [8.536, 2.624, 3.94], [0.336, 2.221, 3.217], [1.778, 5.908, 10.637], [6.674, 0.239, 2.635], [7.113, 3.781, 6.667], [9.867, 0.442, 9.038], [0.525, 5.799, 5.149]]}}, "structure_relaxed_by_dft": {"cubic_cell_side_angstrom": 10.709, "positions_angstrom": {"Ga": [[6.733, 10.356, 4.34], [7.94, 6.59, 2.888], [0.477, 6.169, 6.938], [10.134, 3.217, 1.92], [4.246, 9.371, 9.974]], "In": [[7.806, 4.787, 0.133], [2.007, 9.052, 7.19], [4.925, 7.587, 1.834], [2.04, 0.382, 4.924], [9.235, 9.992, 6.685], [4.144, 2.734, 4.598], [5.614, 1.907, 10.025], [7.537, 9.537, 1.155], [5.302, 0.153, 6.898], [2.014, 9.168, 2.04], [9.227, 7.18, 9.074], [2.105, 2.381, 2.049], [7.059, 2.674, 2.502], [0.141, 1.807, 7.69], [10.439, 10.121, 0.01], [3.68, 6.073, 7.241], [6.02, 7.562, 8.801], [4.662, 0.407, 2.04], [2.56, 5.774, 4.194], [7.679, 7.422, 5.996], [9.642, 4.327, 4.668], [9.858, 0.553, 3.429], [3.205, 3.144, 7.573], [0.72, 4.34, 9.651], [0.258, 6.443, 1.44]], "Mg": [[4.304, 8.342, 4.797], [8.747, 4.016, 7.597], [6.192, 4.546, 8.185], [7.533, 10.094, 8.941], [0.02, 7.822, 4.125], [6.087, 4.966, 5.321], [3.674, 5.656, 10.209], [2.408, 0.778, 9.92], [1.95, 7.776, 9.874], [7.706, 2.039, 5.789], [4.921, 4.678, 2.401], [8.604, 1.923, 9.927]], "O": [[3.055, 4.019, 3.06], [3.316, 8.363, 0.583], [9.821, 3.206, 8.983], [9.428, 5.83, 7.408], [5.867, 6.405, 6.89], [7.88, 5.834, 4.648], [4.186, 0.422, 0.023], [2.724, 7.385, 5.91], [0.808, 9.854, 3.757], [6.862, 8.109, 2.62], [7.231, 5.079, 2.061], [3.96, 4.512, 5.851], [10.216, 4.842, 2.711], [9.513, 7.466, 2.618], [7.272, 6.002, 9.237], [7.941, 8.435, 7.821], [9.622, 8.231, 5.667], [7.189, 0.584, 10.412], [8.601, 2.864, 0.992], [2.55, 2.139, 5.857], [3.494, 9.957, 5.967], [0.686, 7.651, 8.149], [5.881, 8.599, 0.08], [3.84, 7.275, 8.951], [4.628, 1.689, 8.174], [1.69, 4.965, 7.753], [2.478, 9.712, 9.091], [8.721, 8.866, 10.226], [1.558, 0.391, 0.968], [4.31, 4.526, 8.732], [7.091, 3.313, 9.475], [1.6, 7.224, 2.967], [5.465, 9.583, 8.495], [5.252, 2.542, 1.364], [6.169, 8.958, 5.382], [4.029, 9.309, 2.997], [0.65, 8.373, 0.517], [0.836, 3.218, 0.703], [1.791, 2.313, 8.88], [4.911, 5.768, 0.862], [5.803, 1.159, 5.13], [5.788, 3.686, 3.861], [4.543, 6.509, 3.76], [9.748, 5.682, 10.518], [7.605, 0.56, 7.303], [9.72, 2.876, 6.26], [9.254, 10.69, 1.597], [3.261, 1.224, 3.333], [0.594, 10.677, 6.581], [8.481, 0.059, 4.84], [8.545, 2.599, 3.902], [0.384, 2.184, 3.234], [1.784, 5.872, 10.61], [6.65, 0.302, 2.604], [7.069, 3.783, 6.611], [9.82, 0.426, 8.997], [0.53, 5.774, 5.124]]}}, "run_times": ["r²SCAN response to a field in our DFT code, 4 runs (99 to 101 atoms): 26 to 34 s each on one H100."]}